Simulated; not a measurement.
{"series": "Ions by the loss of Cl from GeCl2X2, in the gas", "what_changes": "the ligand X", "about": "These values are gathered from the members' own records, and the series may have further members that aren't given here. A pair of members is compared in the methods that have both. The methods disagree on it if two put it in opposite orders, each by more than any stated margin, and it's otherwise too close to tell if one is within that margin. Signs are counted likewise. A percentage is null where the mean size is within the margin. Agreement between methods doesn't show that they're right.", "quantities": [{"quantity": "the threshold at 0 K of dissociative attachment, with the electron on what is lost, in eV", "methods_and_checks": ["A threshold is the least energy that an electron has to bring for the parts at rest, with no barrier or resonance calculated, and a negative one means that the step gives out energy. Single points in PySCF, in a triple-zeta basis with diffuse functions (quadruple zeta for CCSD(T)), on ωB97X-D3(BJ) structures, with a shared spin–orbit shift and, unless the value is vertical, zero-point energy. A member may never have been made. Each ion has the lowest form that any start reached. Other isomers weren't searched for, and may lie lower. Thresholds of attachment aren't checked against measurements."], "members": [{"member": "e⁻ + GeH2Cl2 → GeH2Cl + Cl⁻ (X = H)", "ωB97M-V": 0.48, "PBE0-D3(BJ)": 0.52, "r²SCAN-D4": 0.45, "B2GP-PLYP-D3(BJ)": 0.55, "CCSD(T)": 0.56}, {"member": "e⁻ + GeMe2Cl2 → GeMe2Cl + Cl⁻ (X = Me)", "ωB97M-V": 0.69, "PBE0-D3(BJ)": 0.71, "r²SCAN-D4": 0.65, "B2GP-PLYP-D3(BJ)": 0.75, "CCSD(T)": 0.78}, {"member": "e⁻ + GeEt2Cl2 → GeEt2Cl + Cl⁻ (X = Et)", "ωB97M-V": 0.73, "PBE0-D3(BJ)": 0.74, "r²SCAN-D4": 0.67, "B2GP-PLYP-D3(BJ)": 0.78, "CCSD(T)": 0.8}, {"member": "e⁻ + GeF2Cl2 → GeF2Cl + Cl⁻ (X = F)", "ωB97M-V": 0.32, "PBE0-D3(BJ)": 0.34, "r²SCAN-D4": 0.28, "B2GP-PLYP-D3(BJ)": 0.4, "CCSD(T)": 0.48}, {"member": "e⁻ + GeCl2Br2 → GeClBr2 + Cl⁻ (X = Br)", "ωB97M-V": 0.09, "PBE0-D3(BJ)": 0.1, "r²SCAN-D4": 0.02, "B2GP-PLYP-D3(BJ)": 0.16, "CCSD(T)": 0.21}, {"member": "e⁻ + GeCl2I2 → GeClI2 + Cl⁻ (X = I)", "ωB97M-V": -0.01, "PBE0-D3(BJ)": -0.01, "r²SCAN-D4": -0.1, "B2GP-PLYP-D3(BJ)": 0.04, "CCSD(T)": 0.08}, {"member": "e⁻ + GeCl2(NH2)2 → GeCl(NH2)2 + Cl⁻ (X = NH2, amido)", "ωB97M-V": 0.53, "PBE0-D3(BJ)": 0.53, "r²SCAN-D4": 0.44, "B2GP-PLYP-D3(BJ)": 0.58, "CCSD(T)": 0.63}, {"member": "e⁻ + GeCl2(NMe2)2 → GeCl(NMe2)2 + Cl⁻ (X = NMe2, dimethylamido)", "ωB97M-V": 0.5, "PBE0-D3(BJ)": 0.47, "r²SCAN-D4": 0.34, "B2GP-PLYP-D3(BJ)": 0.54}, {"member": "e⁻ + GeCl2(OH)2 → GeCl(OH)2 + Cl⁻ (X = OH, hydroxo)", "ωB97M-V": 0.38, "PBE0-D3(BJ)": 0.4, "r²SCAN-D4": 0.31, "B2GP-PLYP-D3(BJ)": 0.45, "CCSD(T)": 0.52}], "agreement": {"margin": 0.05, "all methods": {"on_each_member's_sign": {"agree": 7, "disagree": 1, "too_close_to_tell": 1}, "on_each_pair's_order": {"agree": 29, "disagree": 0, "too_close_to_tell": 7}}, "PBE0-D3(BJ) against ωB97M-V": {"on_each_member's_sign": {"agree": 8, "disagree": 0, "too_close_to_tell": 1}, "on_each_pair's_order": {"agree": 32, "disagree": 0, "too_close_to_tell": 4}, "mean_difference": 0.01, "mean_absolute_difference_as_percent_of_the_mean_size": 4.0, "mean_absolute_difference_in_changes_between_members_as_percent_of_their_mean_size": 7.4}, "r²SCAN-D4 against ωB97M-V": {"on_each_member's_sign": {"agree": 7, "disagree": 0, "too_close_to_tell": 2}, "on_each_pair's_order": {"agree": 30, "disagree": 0, "too_close_to_tell": 6}, "mean_difference": -0.0722, "mean_absolute_difference_as_percent_of_the_mean_size": 17.4, "mean_absolute_difference_in_changes_between_members_as_percent_of_their_mean_size": 14.7}, "B2GP-PLYP-D3(BJ) against ωB97M-V": {"on_each_member's_sign": {"agree": 8, "disagree": 0, "too_close_to_tell": 1}, "on_each_pair's_order": {"agree": 31, "disagree": 0, "too_close_to_tell": 5}, "mean_difference": 0.06, "mean_absolute_difference_as_percent_of_the_mean_size": 14.5, "mean_absolute_difference_in_changes_between_members_as_percent_of_their_mean_size": 5.3}, "CCSD(T) against ωB97M-V": {"on_each_member's_sign": {"agree": 7, "disagree": 0, "too_close_to_tell": 1}, "on_each_pair's_order": {"agree": 24, "disagree": 0, "too_close_to_tell": 4}, "mean_difference": 0.106, "mean_absolute_difference_as_percent_of_the_mean_size": 26.3, "mean_absolute_difference_in_changes_between_members_as_percent_of_their_mean_size": 11.6}}}, {"quantity": "the threshold at 0 K of dissociative ionisation, in eV", "methods_and_checks": ["A threshold is the least energy that an electron has to bring for the parts at rest, with no barrier or resonance calculated, and a negative one means that the step gives out energy. Single points in PySCF, in a triple-zeta basis with diffuse functions (quadruple zeta for CCSD(T)), on ωB97X-D3(BJ) structures, with a shared spin–orbit shift and, unless the value is vertical, zero-point energy. A member may never have been made. Each ion has the lowest form that any start reached. Other isomers weren't searched for, and may lie lower. The check that follows covers only the members that are marked as within it. On 16 measured thresholds of dissociative ionisation (of halomethanes, three hydrides and three carbonyls), ωB97M-V is off by a mean of 0.25 eV (2.1%), which passes the limit of 3% that was set beforehand, as do its trends."], "members": [{"member": "e⁻ + GeH2Cl2 → GeH2Cl⁺ + Cl + 2 e⁻ (X = H)", "ωB97M-V": 12.01, "PBE0-D3(BJ)": 12.05, "r²SCAN-D4": 12.13, "B2GP-PLYP-D3(BJ)": 11.99, "CCSD(T)": 12.05}, {"member": "e⁻ + GeMe2Cl2 → GeMe2Cl⁺ + Cl + 2 e⁻ (X = Me)", "ωB97M-V": 11.17, "PBE0-D3(BJ)": 11.15, "r²SCAN-D4": 11.22, "B2GP-PLYP-D3(BJ)": 11.15, "CCSD(T)": 11.24}, {"member": "e⁻ + GeF2Cl2 → GeF2Cl⁺ + Cl + 2 e⁻ (X = F)", "ωB97M-V": 13.31, "PBE0-D3(BJ)": 13.31, "r²SCAN-D4": 13.37, "B2GP-PLYP-D3(BJ)": 13.29, "CCSD(T)": 13.34}, {"member": "e⁻ + GeCl2Br2 → GeClBr2⁺ + Cl + 2 e⁻ (X = Br)", "ωB97M-V": 11.92, "PBE0-D3(BJ)": 11.88, "r²SCAN-D4": 11.91, "B2GP-PLYP-D3(BJ)": 11.85, "CCSD(T)": 11.91}, {"member": "e⁻ + GeCl2I2 → GeClI2⁺ + Cl + 2 e⁻ (X = I)", "ωB97M-V": 11.46, "PBE0-D3(BJ)": 11.39, "r²SCAN-D4": 11.4, "B2GP-PLYP-D3(BJ)": 11.33, "CCSD(T)": 11.39}, {"member": "e⁻ + GeCl2(NH2)2 → GeCl(NH2)2⁺ + Cl + 2 e⁻ (X = NH2, amido)", "ωB97M-V": 10.93, "PBE0-D3(BJ)": 10.91, "r²SCAN-D4": 10.97, "B2GP-PLYP-D3(BJ)": 10.88, "CCSD(T)": 10.94}, {"member": "e⁻ + GeCl2(NMe2)2 → GeCl(NMe2)2⁺ + Cl + 2 e⁻ (X = NMe2, dimethylamido)", "ωB97M-V": 10.52, "PBE0-D3(BJ)": 10.46, "r²SCAN-D4": 10.48, "B2GP-PLYP-D3(BJ)": 10.41}, {"member": "e⁻ + GeCl2(OH)2 → GeCl(OH)2⁺ + Cl + 2 e⁻ (X = OH, hydroxo)", "ωB97M-V": 11.95, "PBE0-D3(BJ)": 11.94, "r²SCAN-D4": 11.99, "B2GP-PLYP-D3(BJ)": 11.9, "CCSD(T)": 11.97}], "agreement": {"margin": 0.05, "all methods": {"on_each_member's_sign": {"agree": 8, "disagree": 0}, "on_each_pair's_order": {"agree": 27, "disagree": 0, "too_close_to_tell": 1}}, "PBE0-D3(BJ) against ωB97M-V": {"on_each_member's_sign": {"agree": 8, "disagree": 0}, "on_each_pair's_order": {"agree": 27, "disagree": 0, "too_close_to_tell": 1}, "mean_difference": -0.0225, "mean_absolute_difference_as_percent_of_the_mean_size": 0.3, "mean_absolute_difference_in_changes_between_members_as_percent_of_their_mean_size": 4.2}, "r²SCAN-D4 against ωB97M-V": {"on_each_member's_sign": {"agree": 8, "disagree": 0}, "on_each_pair's_order": {"agree": 27, "disagree": 0, "too_close_to_tell": 1}, "mean_difference": 0.025, "mean_absolute_difference_as_percent_of_the_mean_size": 0.5, "mean_absolute_difference_in_changes_between_members_as_percent_of_their_mean_size": 7.0}, "B2GP-PLYP-D3(BJ) against ωB97M-V": {"on_each_member's_sign": {"agree": 8, "disagree": 0}, "on_each_pair's_order": {"agree": 27, "disagree": 0, "too_close_to_tell": 1}, "mean_difference": -0.0587, "mean_absolute_difference_as_percent_of_the_mean_size": 0.5, "mean_absolute_difference_in_changes_between_members_as_percent_of_their_mean_size": 4.9}, "CCSD(T) against ωB97M-V": {"on_each_member's_sign": {"agree": 7, "disagree": 0}, "on_each_pair's_order": {"agree": 20, "disagree": 0, "too_close_to_tell": 1}, "mean_difference": 0.0129, "mean_absolute_difference_as_percent_of_the_mean_size": 0.3, "mean_absolute_difference_in_changes_between_members_as_percent_of_their_mean_size": 5.8}}}, {"quantity": "the threshold at 0 K of dissociative attachment, with the electron on what remains, in eV", "methods_and_checks": ["A threshold is the least energy that an electron has to bring for the parts at rest, with no barrier or resonance calculated, and a negative one means that the step gives out energy. Single points in PySCF, in a triple-zeta basis with diffuse functions (quadruple zeta for CCSD(T)), on ωB97X-D3(BJ) structures, with a shared spin–orbit shift and, unless the value is vertical, zero-point energy. A member may never have been made. Each ion has the lowest form that any start reached. Other isomers weren't searched for, and may lie lower. Thresholds of attachment aren't checked against measurements."], "members": [{"member": "e⁻ + GeH2Cl2 → GeH2Cl⁻ + Cl (X = H)", "ωB97M-V": 1.73, "PBE0-D3(BJ)": 1.8, "r²SCAN-D4": 1.79, "B2GP-PLYP-D3(BJ)": 1.81, "CCSD(T)": 1.77}, {"member": "e⁻ + GeMe2Cl2 → GeMe2Cl⁻ + Cl (X = Me)", "ωB97M-V": 2.23, "PBE0-D3(BJ)": 2.32, "r²SCAN-D4": 2.3, "B2GP-PLYP-D3(BJ)": 2.28, "CCSD(T)": 2.24}, {"member": "e⁻ + GeF2Cl2 → GeF2Cl⁻ + Cl (X = F)", "ωB97M-V": 0.05, "PBE0-D3(BJ)": 0.16, "r²SCAN-D4": 0.19, "B2GP-PLYP-D3(BJ)": 0.13, "CCSD(T)": 0.19}, {"member": "e⁻ + GeCl2Br2 → GeClBr2⁻ + Cl (X = Br)", "ωB97M-V": -0.19, "PBE0-D3(BJ)": -0.12, "r²SCAN-D4": -0.13, "B2GP-PLYP-D3(BJ)": -0.14, "CCSD(T)": -0.13}, {"member": "e⁻ + GeCl2I2 → GeClI2⁻ + Cl (X = I)", "ωB97M-V": -0.25, "PBE0-D3(BJ)": -0.18, "r²SCAN-D4": -0.19, "B2GP-PLYP-D3(BJ)": -0.18, "CCSD(T)": -0.19}, {"member": "e⁻ + GeCl2(NH2)2 → GeCl(NH2)2⁻ + Cl (X = NH2, amido)", "ωB97M-V": 1.62, "PBE0-D3(BJ)": 1.73, "r²SCAN-D4": 1.71, "B2GP-PLYP-D3(BJ)": 1.69, "CCSD(T)": 1.68}, {"member": "e⁻ + GeCl2(NMe2)2 → GeCl(NMe2)2⁻ + Cl (X = NMe2, dimethylamido)", "ωB97M-V": 1.59, "PBE0-D3(BJ)": 1.68, "r²SCAN-D4": 1.62, "B2GP-PLYP-D3(BJ)": 1.67}, {"member": "e⁻ + GeCl2(OH)2 → GeCl(OH)2⁻ + Cl (X = OH, hydroxo)", "ωB97M-V": 0.84, "PBE0-D3(BJ)": 0.97, "r²SCAN-D4": 0.97, "B2GP-PLYP-D3(BJ)": 0.92, "CCSD(T)": 0.95}], "agreement": {"margin": 0.05, "all methods": {"on_each_member's_sign": {"agree": 7, "disagree": 0, "too_close_to_tell": 1}, "on_each_pair's_order": {"agree": 26, "disagree": 0, "too_close_to_tell": 2}}, "PBE0-D3(BJ) against ωB97M-V": {"on_each_member's_sign": {"agree": 7, "disagree": 0, "too_close_to_tell": 1}, "on_each_pair's_order": {"agree": 27, "disagree": 0, "too_close_to_tell": 1}, "mean_difference": 0.0925, "mean_absolute_difference_as_percent_of_the_mean_size": 8.7, "mean_absolute_difference_in_changes_between_members_as_percent_of_their_mean_size": 2.3}, "r²SCAN-D4 against ωB97M-V": {"on_each_member's_sign": {"agree": 7, "disagree": 0, "too_close_to_tell": 1}, "on_each_pair's_order": {"agree": 27, "disagree": 0, "too_close_to_tell": 1}, "mean_difference": 0.08, "mean_absolute_difference_as_percent_of_the_mean_size": 7.5, "mean_absolute_difference_in_changes_between_members_as_percent_of_their_mean_size": 3.8}, "B2GP-PLYP-D3(BJ) against ωB97M-V": {"on_each_member's_sign": {"agree": 7, "disagree": 0, "too_close_to_tell": 1}, "on_each_pair's_order": {"agree": 26, "disagree": 0, "too_close_to_tell": 2}, "mean_difference": 0.07, "mean_absolute_difference_as_percent_of_the_mean_size": 6.6, "mean_absolute_difference_in_changes_between_members_as_percent_of_their_mean_size": 1.2}, "CCSD(T) against ωB97M-V": {"on_each_member's_sign": {"agree": 6, "disagree": 0, "too_close_to_tell": 1}, "on_each_pair's_order": {"agree": 21, "disagree": 0}, "mean_difference": 0.0686, "mean_absolute_difference_as_percent_of_the_mean_size": 6.9, "mean_absolute_difference_in_changes_between_members_as_percent_of_their_mean_size": 4.1}}}]}